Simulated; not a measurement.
{"formula": "AlRhO2", "space_group": "P6_3/mmc", "property": "magnetic ground state among collinear orders", "method": {"name": "r²SCAN", "program": "dft", "known_error": "On oxides and halides that come out as metals without a U in our tests, it told rightly whether a magnet has a net moment or is an antiferromagnet in 25 of 44, and gave moments to 32 of 38 that have no magnetic order. Its competing phases and elements may have used any of our builds. Put on one zero, their energies agreed within 0.13 meV per atom in nine of ten, but about one magnetic run in fifty ended in another state."}, "notes": ["The moments are spins alone, and a site's is that within a sphere whose radius is about 0.4 of its atom's shortest bond.", "Without a U, r²SCAN can turn an insulating oxide or halide with moments into a metal.", "r²SCAN can give a metal moments that are too large, or that the real one lacks, and can choose the wrong order."], "caution": "Some of these results are doubtful; see the notes after them.", "values": {"magnetic_order": "ferromagnetic", "kind_of_order_is_decided_in_this_method": false, "net_moment_μB_per_formula_unit": 0.35, "magnetisation_T": 0.1, "site_moments_μB": {"Rh": 0.27}, "spin_polarisation_at_fermi_level_percent": -58, "list_of_orders": [{"order": "parallel spins", "energy_meV_per_magnetic_atom": 0}, {"order": "spins opposed in half of the Rh–Rh pairs at 6.24 Å", "energy_meV_per_magnetic_atom": 0.3}, {"order": "spins opposed in all of the Rh–Rh pairs at 6.24 Å", "energy_meV_per_magnetic_atom": 1.6}, {"order": "no moments", "energy_meV_per_magnetic_atom": 9.1}]}, "structure": {"cell": {"a": 2.775, "c": 12.056}, "sites": [["Al", "2a", 0, 0, 0], ["Rh", "2c", "1/3", "2/3", 0.25], ["O", "4f", "1/3", "2/3", 0.081]], "relaxed_in": "r²SCAN", "starting_structure": "a calculated one from the Alexandria database"}, "ground_state": {"method": "r²SCAN", "program": "dft", "energy_above_hull_meV_per_atom": 95}, "notes_on_the_results": {"notes": ["By their coarse meshes of k-points, the list's energies can be several meV off.", "The polarisation is averaged over about 0.1 eV, and is negative since it favours the minority spin.", "The magnetic order is undecided, since the lowest states are too close to rank with confidence. One of them has opposed spins and no net moment, and the values are for another.", "This is the lowest state found from 11 collinear starts. The list's distances and energies, per Rh, are from rougher runs with fewer k-points, on the structure relaxed from parallel spins. With the two compared states relaxed and with the full k-points, the best other state lies 0.1 meV per Rh higher."]}}